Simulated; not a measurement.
{"title": "Dissociative adsorption, on bare Cu(100): W(CO)₆ dissociates at its bond to CO", "sort": "dissociative adsorption", "process": "Steps of this sort occur in chemical vapour and atomic layer deposition. These molecules and this surface are one of many combinations that were calculated for comparison, and need not be a working process.", "equation": "W(CO)₆ → W(CO)₅* + CO*", "notation": "A star marks what is bound to the surface. CO is carbonyl.", "surface": "bare Cu(100)", "molecules": ["W(CO)₆, hexacarbonyltungsten"], "series": [{"series": "on several surfaces: W(CO)₆ dissociates at its bond to CO", "what_changes": "the surface", "here": "bare Cu(100)"}, {"series": "on bare Cu(100): WL₆ dissociates at its bond to L", "what_changes": "the ligand L", "here": "CO"}], "method": {"slab": "The slab was cut from the bulk crystal, with 4 atomic layers. The lowest 2 are held at the bulk's places. The cell has r²SCAN+rVV10's own lattice constants. For this record DFT relaxed all but the 32 held atoms of the slab's 64 (Cu₆₄), in a periodic cell of 10.07 by 10.07 Å at 90° (1.01 nm²) that is 25 Å high.", "dft": "Plane-wave PAW DFT in our DFT code, with a cutoff of 540 eV (around which the plane waves fade out), a 4×4 mesh of k-points shifted from Γ by 0.5 and 0.5 of a step, Gaussian smearing of 0.2 eV and a dipole correction. Each gas is one molecule in a box, at the same cutoff. Structures were converged on r²SCAN+rVV10's own forces, to 0.03 eV/Å unless a doubt says otherwise, by our optimiser, in which a learned potential only chooses the next point. Each energy is then a single point with a search for lower electronic states, magnetic ones included. The values in rev-vdW-DF2 and RPBE are such single points on r²SCAN+rVV10's structures, and not those methods' own minima or saddles. RPBE has no dispersion term, so can put a state that dispersion binds, as it does a large adsorbed molecule, far too high.", "search": "Paths were searched with the potential PET-MAD (PET-MAD-S 1.6, learned from r²SCAN without spin), with D3(BJ) added. From 8 choices of reacting atoms it relaxed 303 poses with the bonds half made, tried to climb from 28 of them to saddles, and drove the bonds from 30 other starts, and found 55 paths, repeats included. The choices were of these sorts: over one Cu atom; with the molecule's W brought to a Cu atom bonded to eight Cu, and its C to a Cu atom bonded to eight Cu; with only the ligand brought to a Cu atom bonded to eight Cu. A second learned potential made 139 further searches for saddles and relaxed 200 poses of the adsorbed gas. 8 of the lowest paths were then tried in DFT. A path, or another reaction altogether, may exist.", "zero_point_terms": "They are harmonic, from the vibrations of 14 atoms at and around the reacting bonds, with all the others held. Each is for r²SCAN+rVV10's own states, and needn't suit a method whose value is between others.", "warnings": "The optimiser's points go through the program's interface for dynamics, which can warn of a trajectory's energy whenever the search jumps to an unrelated structure. A real change of electronic state at a given structure shows against its single point, and is then listed as a doubt."}, "known_errors": ["This sort of step missed our check against measurements. Against 10 barriers from the gas to the dissociation of H₂, CH₄ and NH₃ on elemental metals, derived from experiments, r²SCAN+rVV10 was off by 0.34 eV on average (55% of their mean size), and too low in 9. Of 24 differences over 0.3 eV between those cases, r²SCAN+rVV10 had the right sign in 24, and was off by 0.26 eV (35%) on average. Most of the references are for a rigid face, where ours relaxes. That of H₂ on Ru is on the way in from the gas, where ours is a later saddle. No precursor was checked.", "In 97 random steps of this kind, searched with one potential, a second search with twice the tries found a path more than 0.1 eV lower, or one with no barrier, in 16, where barriers averaged 0.9 eV. Three slower ones hadn't ended, and neither search can find a mechanism that wasn't among its routes.", "On our structures, mostly of non-metals, VASP's single points repeated 133 of r²SCAN+rVV10's barriers to 0.008 eV on average (1% of their mean size), and 159 reaction energies to 0.012 eV (1%). A finer k-mesh moved such values by under 0.01 eV on average (under 1%), and by 0.17 eV at most.", "Energies are electronic ones, extrapolated to no smearing, with no zero-point, thermal or entropy terms and no spin–orbit coupling. They hold for this slab and coverage, and the slab's size wasn't varied for this case."], "doubts": ["Some of these results are doubtful; see the notes after them."], "reacting_bonds": {"where_the_product's_search_began": "with only the ligand brought to a Cu atom bonded to eight Cu", "bonds_to_break": ["W65–C66"], "pairs_that_the_search_drew_together": ["C66–Cu64"]}, "outcome": "No path for this step was found, so the barrier is unknown. One search ended thus: “The search hadn't ended after 540 DFT calculations.” The product is the lowest that a separate search with the potential found, relaxed by DFT.", "values": [{"quantity": "barrier", "definition": "No path was found.", "eV": null}, {"quantity": "adsorption energy", "definition": "The energy of the adsorbed complex less that of the reactants apart. It's negative where the gas binds, before it reacts. Places near the reacting sites were searched, and DFT also began from the lowest pose of a separate search over the whole face.", "eV": {"r²SCAN+rVV10": -0.84, "rev-vdW-DF2": -0.07, "RPBE": 1.97}, "agreement": "The slab's 2 methods with dispersion agree on the sign, and span 0.77 eV, or 92% of r²SCAN+rVV10's value. RPBE, without dispersion, has the opposite sign to r²SCAN+rVV10.", "zero_point_term_to_add_eV": {"r²SCAN+rVV10": -0.11}}, {"quantity": "reaction energy", "definition": "The energy of the surface after the step less that of the reactants apart. It's negative where the step releases energy.", "eV": {"r²SCAN+rVV10": -2.38, "rev-vdW-DF2": -1.63, "RPBE": 0.26}, "agreement": "The slab's 2 methods with dispersion agree on the sign, and span 0.75 eV, or 32% of r²SCAN+rVV10's value. RPBE, without dispersion, has the opposite sign to r²SCAN+rVV10.", "zero_point_term_to_add_eV": {"r²SCAN+rVV10": -0.05}}], "states": {"about": "All of these are r²SCAN+rVV10's, unless a key names another method. An atom's number is its place in the cell, and a bonded neighbour is any atom within about 1.3 times the sum of the covalent radii, which at a saddle can be a mere contact. Energies count from the surface before the step, with any arriving gas far away. Stiff vibrations are the harmonic ones above 1300 cm⁻¹, of the atoms around the reacting bonds alone. Where a molecule has no bound empty level, its LUMO is a state of its box. A d band's centre is taken from 10 eV below the Fermi level to 5 eV above. The dipole is the whole cell's, and is positive where its positive end is on top.", "in_order": [{"state": "the surface before the step", "is": "a minimum", "bonded_neighbours_Å": {"Cu64": "8 Cu at 2.49 to 2.52"}, "bader_charges_e": {"Cu64": -0.02}, "work_function_eV": 4.66, "d_band_centres_from_the_fermi_level_eV": {"Cu64": -2.52}, "dipole_e_Å": 0.01}, {"state": "the arriving gas", "is": "a molecule of WC₆O₆", "lengths_Å": {"W65–C66": 2.05}, "stiff_vibrations_per_cm": [2039, 2039, 2040, 2065, 2066, 2168], "bonded_neighbours_Å": {"W65": "C76 2.05, C68 2.05, C72 2.05, C70 2.05, C74 2.05, C66 2.05", "C66": "O67 1.14, W65 2.05"}, "bader_charges_e": {"W65": 1.63, "C66": 0.9}, "homo_lumo_gap_eV": {"r²SCAN+rVV10": 3.86}}, {"state": "the adsorbed complex", "is": "a minimum off the path, the lowest that was found with the gas whole, which may lie at another site", "energy_eV": -0.84, "lengths_Å": {"W65–C66": 2.06, "C74–Cu54": 2.03, "C74–Cu55": 2.03}, "stiff_vibrations_per_cm": [1488, 1501, 1976, 2017, 2044, 2101], "bonded_neighbours_Å": {"Cu54": "C74 2.03, 8 Cu at 2.52 to 2.57, W65 2.92", "Cu55": "C74 2.03, 8 Cu at 2.52 to 2.57, W65 2.92", "W65": "C68 2.00, C72 2.00, C66 2.06, C76 2.06, C70 2.24, C74 2.25, Cu54 2.92, Cu55 2.92, Cu50 2.92, Cu51 2.92", "C66": "O67 1.15, W65 2.06", "C74": "O75 1.22, Cu54 2.03, Cu55 2.03, W65 2.25"}, "bader_charges_e": {"Cu54": 0.09, "Cu55": 0.09, "W65": 1.55, "C66": 0.85, "C74": 0.46, "sum over the atoms from the gas": -0.99}, "work_function_eV": 4.68, "dipole_e_Å": -0.03, "other_bonds_since_the_reactants": "Cu50–W65, Cu50–C70, Cu51–W65, Cu51–C70, Cu54–W65, Cu54–C74, Cu55–W65 and Cu55–C74 formed"}, {"state": "the surface after the step", "is": "a minimum", "energy_eV": -2.38, "lengths_Å": {"W65–C66": 4.42, "C66–Cu64": 3.45}, "stiff_vibrations_per_cm": [1912, 1912, 1930, 1967, 2061, 2089], "bonded_neighbours_Å": {"Cu64": "C74 2.31, 8 Cu at 2.52 to 2.57, W65 2.74", "W65": "C76 1.99, C74 2.05, C72 2.05, C70 2.06, C68 2.06, Cu51 2.71, Cu52 2.72, Cu64 2.74, Cu63 2.74", "C66": "O67 1.14, Cu60 1.83"}, "bader_charges_e": {"Cu64": 0.05, "W65": 1.45, "C66": 0.98, "sum over the atoms from the gas": -0.6}, "work_function_eV": 5.03, "dipole_e_Å": -0.23, "other_bonds_since_the_reactants": "Cu51–W65, Cu51–C68, Cu52–W65, Cu52–C72, Cu60–C66, Cu63–W65, Cu63–C70, Cu64–W65 and 1 more formed"}]}, "structures": {"about": "Positions in Å of the reacting groups and the atoms that hold them, with the vacuum along +z. The slab is periodic in its plane, so two bonded atoms may be printed a cell apart. The minima and saddles are r²SCAN+rVV10's.", "the surface before the step": "Cu51 5.03 0.00 11.31; Cu52 5.03 2.52 11.31; Cu60 0.00 2.52 11.31; Cu63 2.52 0.00 11.31; Cu64 2.52 2.52 11.31", "the surface after the step": "Cu51 5.05 -0.04 11.41; Cu52 5.07 2.53 11.40; Cu60 -0.02 2.52 11.40; Cu63 2.49 0.00 11.43; Cu64 2.54 2.55 11.43; W65 3.84 1.25 13.46; C66 -0.43 2.36 13.18; O67 -0.66 2.23 14.29; C68 5.06 -0.39 13.66; O69 5.71 -1.28 14.03; C70 2.18 0.05 13.68; O71 1.28 -0.56 14.06; C72 5.48 2.46 13.68; O73 6.38 3.09 14.04; C74 2.71 2.95 13.70; O75 2.18 3.91 14.07; C76 3.84 1.22 15.46; O77 3.84 1.19 16.60"}, "notes_on_the_results": {"doubts": ["One of the potential's lowest adsorbed complexes reacted as DFT relaxed it, by this step or another, so there may be a way with no barrier, or a deeper well before the saddle."]}, "run_times": ["search for the step's paths with the learned potential PET-MAD and D3(BJ), 2 runs (77 atoms): 2,827 to 4,413 s each on 16 vCPUs (AMD EPYC).", "first guesses at the step's saddles with the learned potential PET-MAD and D3(BJ), 2 runs (77 atoms): 234 to 280 s each on 16 vCPUs (AMD EPYC).", "searches for saddles and their ends with a learned potential, and not DFT, 6 runs (77 atoms): 10 to 383 s each on one shared H100.", "turning groups about their bonds, with no energies, 2 runs: 2 to 3 s each on 4 vCPUs (Intel Xeon).", "relaxations with a learned potential, and not DFT, 3 runs (77 atoms): 19 to 66 s each on one shared H100.", "checks of the proposed structures with the learned potential PET-MAD and D3(BJ), 3 runs (77 atoms): 22 to 158 s each on 8 vCPUs (AMD EPYC, Intel Xeon).", "r²SCAN+rVV10 relaxation in our DFT code, with the learned potential PET-MAD choosing the steps, 13 runs (64 to 77 atoms): 211 to 5,504 s each on 16 vCPUs (AMD EPYC, AMD EPYC 9755, Intel Xeon).", "r²SCAN+rVV10 single point in our DFT code, with a search for lower electronic states, 13 runs (64 to 77 atoms): 906 to 2,021 s each on 16 vCPUs (AMD EPYC, AMD EPYC 9755, Intel Xeon).", "r²SCAN+rVV10 relaxation of a molecule in our DFT code, with the learned potential PET-MAD choosing the steps, 2 runs (13 atoms): 105 to 215 s each on 8 vCPUs (AMD EPYC).", "r²SCAN+rVV10 single point of a molecule in our DFT code, with a search for lower electronic states (13 atoms): 50 s on 8 vCPUs (AMD EPYC).", "r²SCAN+rVV10 search for saddles and their ends in our DFT code, with the learned potential PET-MAD choosing the steps, 2 runs (77 atoms): 43,402 to 54,058 s each on 16 vCPUs (AMD EPYC, Intel Xeon).", "search for the lowest product with the learned potential PET-MAD and D3(BJ) (77 atoms): 430 s on 16 vCPUs (AMD EPYC).", "rev-vdW-DF2 single point of a molecule in our DFT code, with a search for lower electronic states (13 atoms): 41 s on 8 vCPUs (AMD EPYC).", "RPBE single point of a molecule in our DFT code, with a search for lower electronic states (13 atoms): 24 s on 8 vCPUs (AMD EPYC).", "rev-vdW-DF2 single point in our DFT code, with a search for lower electronic states (64 atoms): 350 s on 16 vCPUs (AMD EPYC).", "RPBE single point in our DFT code, with a search for lower electronic states, 3 runs (64 to 77 atoms): 494 to 914 s each on 16 vCPUs (AMD EPYC, AMD EPYC 9755).", "a run of our DFT code that needed more memory, 2 runs (77 atoms): 763 to 767 s each on 16 vCPUs (AMD EPYC 9755, Intel Xeon 6975P-C).", "rev-vdW-DF2 single point in our DFT code, with a search for lower electronic states, 2 runs (77 atoms): 394 to 614 s each on 32 vCPUs (AMD EPYC, AMD EPYC 9755).", "r²SCAN+rVV10 force constants by finite differences in our DFT code, 3 runs (64 to 77 atoms): 266 to 11,447 s each on 16 vCPUs (AMD EPYC, AMD EPYC 9755).", "r²SCAN+rVV10 force constants by finite differences in our DFT code (13 atoms): 570 s on 8 vCPUs (AMD EPYC)."]}